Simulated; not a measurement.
{"subject": "Diffusion of one Zr adatom at an A step (with a square microfacet) of Au(111)", "series": ["Adatoms at an A step (with a square microfacet) of Au(111), in which the adatom changes", "Zr adatoms at an A step (with a square microfacet) of metals' close-packed faces, in which the substrate's metal changes"], "substrate": "The cell has Au₈₀ and one adatom, in 11.60 × 11.96 Å at 90°, and is 24.9 Å high. It was cut from the fcc crystal (a = 4.101 Å in r²SCAN+rVV10), with close-packed rows along x, and its lowest 40 atoms are held. The slab is the vicinal (3 2 2) face, whose straight steps have no kinks and lie only four or five rows apart. The clean slab was relaxed in each semilocal method, also from one random shake, which found nothing lower by over 0.02 eV. No other reconstruction was tried, whatever the real face does.", "method": {"r²SCAN+rVV10": "Plane-wave PAW in the DFT code, with a cutoff of 450 eV (the middle of a smooth one), 3 × 3 k-points centred on Γ, Gaussian smearing of 0.15 eV extrapolated to zero, and a dipole correction. Spin is collinear, with a free moment. Each site and saddle is converged to 0.03 eV/Å on DFT's own forces, and each saddle's DFT curvature along its path is negative or nearly zero, unless a doubt says otherwise. Forces had an SCF tolerance of 1e-6 eV an atom, which is looser than the default. Each energy had the default, and the program's search for lower electronic states.", "PBEsol": "Converged in the same way at its own lattice constant (-0.4%), with a cutoff of 420 eV. r²SCAN+rVV10's points didn't give its barriers, so it had a search of its own, from those paths.", "RPBE": "Converged in the same way at its own lattice constant (+2.4%), with a cutoff of 420 eV. Its points began at r²SCAN+rVV10's, and it had no search of its own for other sites or paths.", "search": "The learned potential PET-MAD-S v1.6.0, corrected to this case's 86 r²SCAN+rVV10 points, proposed the structures. From 18 unlike places it found 5 sites and traced 3 paths between sites, and 1 exchange with one surface atom, of which DFT followed the lowest if it came within about 0.6 eV of the hops. Every energy here is DFT's, but which sites a saddle joins, and the stability of each point in other directions, rest on that corrected potential.", "left_out": "The energies have no zero-point or thermal part, and no spin–orbit coupling. The cell is neutral, and the surface has no defects but those named."}, "known_errors": ["Against 5 measured barriers along steps, r²SCAN+rVV10's median error is 35% (0.27 eV), and against 10 measured Ehrlich–Schwoebel barriers it is 0.15 eV (120% of their mean size), with 0.68 eV the worst. PBEsol's are 39% and 136%, and RPBE's 30% and 98%. Always guessing the median measured value would err by 18% and 0.05 eV (44%), so both miss our marks. It was noticed afterwards that one measured descent probably counts from a trap at the step's brink. Counted so, r²SCAN+rVV10's median error falls to 0.10 eV (85%), which still misses. Real steps have kinks, at which descent can be easier. On flat faces, mostly of metals, r²SCAN+rVV10's barriers have a median error of 26% against 87 measurements, which misses our mark of 20%.", "Against 26 measured adsorption energies of metal atoms, nearly all on metals, r²SCAN+rVV10's median error is 26% (0.53 eV; always guessing the measured median gives 15%), and it binds too strongly in 21. That misses our mark of 10%.", "A harder search from other starts, begun on another potential, was made for 7 random cases of this sort (1 slower one had not ended, and may do worse). It changed none of 27 barriers by over 0.03 eV, and 1 more had a value in only one of the searches. Rearranged structures are only met by chance, and it met one over 0.1 eV below the usual search's lowest in none of those cases.", "In 4 random cases at steps, one more layer with a finer k-mesh and more vacuum changed barriers by a mean of 0.02 eV (4% of their mean size) and at most 0.05 eV, and adsorption energies by a mean of 0.01 eV (1% or less of their mean size) and at most 0.01 eV. It changed one case's Ehrlich–Schwoebel barriers by more, from +0.09 to -0.06 eV by a hop, and from -0.07 to -0.16 by exchange. Wider terraces weren't tried. "], "meanings": "An adsorption energy is from the clean slab and the free atom, and is negative where the atom binds. The terrace's hop runs along the step, between the first and second rows behind the edge's own. A barrier for descending counts from the lowest site at the brink, or from the terrace's if the brink has none. An Ehrlich–Schwoebel barrier is the descent's saddle less that of the terrace's hop. In an exchange the adatom takes the place of an atom of the edge, and pushes it out to the step's foot. Exchange on the terrace and along the foot isn't covered, though on some (100) faces it is the terrace's easier move.", "doubts": ["Some of these results are doubtful; see the notes after them."], "energies_eV": {"barrier for hopping on the terrace": {"r²SCAN+rVV10": 0.136, "RPBE": 0.103}, "barrier for descending by a hop": {"r²SCAN+rVV10": 0.819, "RPBE": 0.91}, "Ehrlich–Schwoebel barrier, by a hop": {"r²SCAN+rVV10": 0.684, "RPBE": 0.807}, "barrier for descending by exchange": {"r²SCAN+rVV10": 0.142, "RPBE": 0.137}, "Ehrlich–Schwoebel barrier, by exchange": {"r²SCAN+rVV10": 0.006, "RPBE": 0.034}, "energy at the step's foot, from the terrace": {"r²SCAN+rVV10": -1.41}, "adsorption energy at the step's foot": {"r²SCAN+rVV10": -6.034}, "adsorption energy in the rearranged structure": {"r²SCAN+rVV10": -7.794}}, "not_found": ["PBEsol has no barrier for hopping on the terrace, as its search found no stable site or no path for that.", "r²SCAN+rVV10 has no barrier for hopping along the step's foot, as it didn't converge on a saddle at the top of the path.", "PBEsol has no barrier for hopping along the step's foot, as its search found no stable site or no path for that.", "PBEsol has no barrier for descending by a hop, as its search found no stable site or no path for that."], "agreement_between_methods": ["Of descent by a hop and descent by exchange, descent by exchange is lower in r²SCAN+rVV10 and RPBE.", "They agree on the sign of each energy that more than one of them gives."], "sites_and_saddles_in_r²SCAN+rVV10": {"terrace site": {"nearest_neighbours_A": "2 Au at 2.55, 1 Au at 2.71, 1 Au at 2.82", "distance_beyond_the_edge's_row_A": -4.9, "height_over_the_edge's_row_A": 1.93, "most_displaced_atom_of_the_slab": "Au, by 0.31 Å", "adatom's_Bader_charge_e": 1.61, "adatom's_Hirshfeld_moment_muB": 0.0, "change_in_the_work_function_eV": -0.98, "atoms_around_the_adatom_A": "Zr 0.00 0.00 0.00; Au 1.71 -0.53 -1.81; Au -1.71 -0.53 -1.82; Au 0.00 1.93 -1.91; Au 0.00 -2.66 -0.92; Au 2.93 1.94 -2.12; Au -2.93 1.95 -2.12"}, "saddle on the terrace": {"energy_over_the_terrace_site_eV": 0.136, "nearest_neighbours_A": "1 Au at 2.54, 1 Au at 2.55, 1 Au at 2.68, 1 Au at 2.92", "distance_beyond_the_edge's_row_A": -2.58, "height_over_the_edge's_row_A": 1.88, "most_displaced_atom_of_the_slab": "Au, by 0.42 Å", "adatom's_Bader_charge_e": 1.59, "adatom's_Hirshfeld_moment_muB": 0.35, "cell's_moment_muB": 0.48, "change_in_the_work_function_eV": -1.1, "adatom's_rough_share_of_the_motion_along_the_path": 0.35, "atoms_around_the_adatom_A": "Zr 0.00 0.00 0.00; Au 1.70 -0.72 -1.74; Au -1.86 -0.56 -1.66; Au -0.13 1.85 -1.94; Au -0.15 -2.70 -1.11; Au 2.80 1.80 -2.10; Au -0.10 -0.45 -4.08; Au -3.07 1.86 -2.13"}, "saddle of the descent by a hop": {"energy_over_the_terrace_site_eV": 0.819, "nearest_neighbours_A": "2 Au at 2.53", "distance_beyond_the_edge's_row_A": 0.87, "height_over_the_edge's_row_A": 1.67, "most_displaced_atom_of_the_slab": "Au, by 0.29 Å", "adatom's_Bader_charge_e": 1.29, "adatom's_Hirshfeld_moment_muB": 1.18, "cell's_moment_muB": 1.3, "change_in_the_work_function_eV": -1.16, "adatom's_rough_share_of_the_motion_along_the_path": 0.87, "atoms_around_the_adatom_A": "Zr 0.00 0.00 0.00; Au -1.73 0.55 -1.75; Au 1.74 0.55 -1.75; Au 0.00 2.87 -2.04; Au -1.44 -1.86 -3.38; Au 0.00 0.52 -4.09; Au 1.44 -1.86 -3.39"}, "saddle of the descent by exchange": {"energy_over_the_terrace_site_eV": 0.142, "nearest_neighbours_A": "2 Au at 2.55, 1 Au at 2.69, 1 Au at 3.05", "distance_beyond_the_edge's_row_A": -2.02, "height_over_the_edge's_row_A": 1.92, "most_displaced_atom_of_the_slab": "Au, by 0.30 Å", "adatom's_Bader_charge_e": 1.55, "adatom's_Hirshfeld_moment_muB": 0.55, "cell's_moment_muB": 0.7, "change_in_the_work_function_eV": -1.11, "adatom's_rough_share_of_the_motion_along_the_path": 0.62, "atoms_around_the_adatom_A": "Zr 0.00 0.00 0.00; Au -1.73 0.03 -1.87; Au 1.73 0.03 -1.87; Au 0.00 -2.37 -1.27; Au 0.00 2.29 -2.01; Au -2.93 -2.45 -1.44; Au 2.94 -2.45 -1.44"}, "site at the step's foot": {"energy_over_the_terrace_site_eV": -1.41, "nearest_neighbours_A": "2 Au at 2.65, 2 Au at 2.70, 1 Au at 2.86", "distance_beyond_the_edge's_row_A": 2.27, "height_over_the_edge's_row_A": -0.15, "most_displaced_atom_of_the_slab": "Au, by 0.25 Å", "adatom's_Bader_charge_e": 1.76, "adatom's_Hirshfeld_moment_muB": 0.0, "change_in_the_work_function_eV": -0.51, "atoms_around_the_adatom_A": "Zr 0.00 0.00 0.00; Au -1.62 -0.26 -2.08; Au 1.62 -0.26 -2.08; Au -1.53 2.23 -0.12; Au 1.53 2.23 -0.12; Au 0.00 -2.53 -1.34; Au 0.00 2.12 -2.60"}, "rearranged structure": {"energy_over_the_terrace_site_eV": -3.17, "nearest_neighbours_A": "1 Au at 2.69, 1 Au at 2.83, 1 Au at 2.85, 1 Au at 2.88, 1 Au at 2.90, 1 Au at 2.92, 1 Au at 2.93, 1 Au at 2.94, 2 Au at 2.95, 1 Au at 3.05", "distance_beyond_the_edge's_row_A": 2.09, "height_over_the_edge's_row_A": -2.15, "most_displaced_atom_of_the_slab": "Au, by 2.59 Å, with its neighbours 1 Zr at 2.69, 2 Au at 2.77, 1 Au at 2.81 Å", "adatom's_Bader_charge_e": 1.93, "adatom's_Hirshfeld_moment_muB": 0.0, "change_in_the_work_function_eV": -0.08, "atoms_around_the_adatom_A": "Zr 0.00 0.00 0.00; Au -1.53 -0.01 2.21; Au 2.83 -0.05 0.16; Au 1.39 -2.43 0.51; Au 1.39 2.43 -0.65; Au -1.49 -2.40 0.65; Au -0.06 -2.09 -2.04; Au 1.40 0.33 -2.56; Au -1.50 2.45 -0.65; Au -0.01 2.29 1.86; Au -1.48 0.33 -2.53; Au -3.04 -0.09 -0.11; Au 2.86 2.34 1.72; Au 2.85 -2.08 -2.07; Au -0.05 2.83 -3.08; Au -2.96 2.37 1.80; Au -2.95 -2.13 -2.09"}}, "clean_surface": {"work_function_eV": {"r²SCAN+rVV10": 5.18, "PBEsol": 5.22, "RPBE": 4.96}}, "free_atom": {"moment_muB": {"r²SCAN+rVV10": 4.0, "PBEsol": 4.0, "RPBE": 2.0}, "note": "Each is that method's lowest state, while the real atom has 2 unpaired electrons (by ASE's table)."}, "notes_on_the_results": {"doubts": ["The search met a structure in which the atom has gone beneath the surface, or displaced or reacted with its atoms, and which is 1.76 eV lower in r²SCAN+rVV10. So any barriers are those of a metastable adatom, and the barrier to that structure, which wasn't calculated, may be lower.", "In r²SCAN+rVV10 a path between sites leads down into a rearranged structure, on the corrected potential. It wasn't counted as a hop, so the atom may well sink or react before it hops, and no rates are given."]}, "run_times": ["r²SCAN+rVV10 relaxation of a bulk metal in the DFT code (1 atoms): 8 s on 8 vCPUs (AMD EPYC).", "r²SCAN+rVV10 relaxation of a clean slab (80 atoms): 955 s on 16 vCPUs (Intel Xeon).", "search for sites and paths on the learned potential PET-MAD-S v1.6.0 (81 atoms): 341 s on 8 vCPUs (Intel Xeon).", "r²SCAN+rVV10 single points that steer the search in the DFT code, 9 runs (81 atoms): 16 to 26 s each on one H100.", "search for sites and paths on the learned potential PET-MAD-S v1.6.0, corrected to the DFT points so far, 10 runs (81 atoms): 173 to 1,055 s each on 8 vCPUs (AMD EPYC, Intel Xeon).", "r²SCAN+rVV10 points that settle a minimum, and its search for lower states, in the DFT code, 4 runs (81 atoms): 52 to 83 s each on one H100.", "r²SCAN+rVV10 points that settle a saddle, and its search for lower states, in the DFT code, 11 runs (81 atoms): 53 to 148 s each on one H100.", "r²SCAN+rVV10 single point of a clean slab, with the search for lower states, in the DFT code (80 atoms): 1,278 s on 16 vCPUs (Intel Xeon).", "r²SCAN+rVV10 states of a free atom in the DFT code (1 atoms): 291 s on 8 vCPUs (AMD EPYC).", "r²SCAN+rVV10 single points for the adatom's vibrations in the DFT code, 2 runs (81 atoms): 36 to 58 s each on one H100.", "PBEsol relaxation of a bulk metal in the DFT code (1 atoms): 7 s on 8 vCPUs (AMD EPYC).", "PBEsol relaxation of a clean slab, 2 runs (80 atoms): 139 to 552 s each on 16 vCPUs (Intel Xeon).", "PBEsol single point of a clean slab, with the search for lower states, in the DFT code (80 atoms): 407 s on 16 vCPUs (AMD EPYC).", "PBEsol states of a free atom in the DFT code (1 atoms): 100 s on 8 vCPUs (AMD EPYC).", "PBEsol points that settle a minimum, and its search for lower states, in the DFT code, 3 runs (81 atoms): 37 to 46 s each on one H100.", "PBEsol points that settle a saddle, and its search for lower states, in the DFT code, 5 runs (81 atoms): 49 to 90 s each on one H100.", "PBEsol single points that steer the search in the DFT code (81 atoms): 17 s on one H100.", "RPBE relaxation of a bulk metal in the DFT code (1 atoms): 7 s on 8 vCPUs (AMD EPYC).", "RPBE relaxation of a clean slab, 2 runs (80 atoms): 68 to 495 s each on 16 vCPUs (AMD EPYC, Intel Xeon).", "RPBE single point of a clean slab, with the search for lower states, in the DFT code (80 atoms): 672 s on 16 vCPUs (Intel Xeon).", "RPBE states of a free atom in the DFT code (1 atoms): 22 s on 8 vCPUs (AMD EPYC).", "RPBE points that settle a minimum, and its search for lower states, in the DFT code (81 atoms): 62 s on one H100.", "RPBE points that settle a saddle, and its search for lower states, in the DFT code, 4 runs (81 atoms): 55 to 71 s each on one H100."]}